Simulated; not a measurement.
{"formula": "TiVIn2", "space_group": "P4/mmm", "property": "relaxed structure and formation energy", "method": {"name": "r²SCAN", "program": "dft", "known_error": "On magnetic metals in our tests, it missed measured formation enthalpies by 0.08 eV per atom and volumes by 2% on average. Its competing phases and elements may have used any of our builds. Put on one zero, their energies agreed within 0.13 meV per atom in nine of ten, but about one magnetic run in fifty ended in another state."}, "notes": ["A learned potential took the relaxation's first steps, and DFT finished it. No distortion of lower symmetry was looked for, except any that an order of spins or orbitals brings, so the crystal may be unstable against one.", "The hull is built from a list of measured and predicted phases of these elements, in the same method. Most of those were relaxed by a learned potential and then loosely by DFT, which in a few left the potential's cell as it was.", "In our tests the cohesive energies of 22 transition metals missed by 0.4 eV per atom on average, and a compound carries its elements' errors in proportion.", "The states at the Fermi level are averaged over about 0.1 eV.", "The formation energy is relative to ω-Ti (lower in r²SCAN than its usual form), bcc V and tetragonal In.", "Our list of phases has no other structure of this formula, so none was compared.", "r²SCAN can give a metal moments that are too large, or that the real one lacks, and can choose the wrong order."], "values": {"formation_energy_eV_per_atom": -0.137, "energy_above_hull_meV_per_atom": 54, "cohesive_energy_eV_per_atom": 3.68, "band_gap_eV": 0.0, "states_at_fermi_level_per_eV_per_atom": 0.61, "unenhanced_sommerfeld_coefficient_mJ_per_K2_per_mol_of_atoms": 1.44, "density_g_per_cm3": 7.24, "volume_Å3_per_atom": 18.82, "magnetic_order": "antiferromagnetic", "kind_of_order_is_decided_in_this_method": true, "net_moment_μB_per_formula_unit": 0.0, "dimensions_of_bonding": 3, "is_polar": false, "nearest_neighbours_Å": {"V–In": 2.96, "Ti–Ti": 2.98}, "neighbours": {"Ti": "4 Ti at 2.98 Å and 8 In at 3.01 Å [cuboctahedron]", "V": "8 In at 2.96 Å and 4 V at 2.98 Å [cuboctahedron]", "In": "4 V at 2.96 Å, 4 In at 2.98 Å and 4 Ti at 3.01 Å [cuboctahedron]"}, "lowest_mixture_of_other_formulas": [{"formula": "Ti2In5", "space_group": "P4/mbm", "share_of_atoms": 0.583, "formation_energy_eV_per_atom": -0.251, "structure_is_from": "the Materials Project"}, {"formula": "V", "share_of_atoms": 0.25}, {"formula": "TiIn", "space_group": "P4/mmm", "share_of_atoms": 0.167, "formation_energy_eV_per_atom": -0.263, "structure_is_from": "the Materials Project"}], "energy_above_that_mixture_meV_per_atom": 54}, "structure": {"cell": {"a": 2.981, "c": 8.472}, "sites": [["Ti", "1a", 0, 0, 0], ["V", "1b", 0, 0, 0.5], ["In", "2h", 0.5, 0.5, 0.254]], "relaxed_in": "r²SCAN", "before_relaxation": {"source": "a guess, made by putting other elements into a known structure and scaling its cell", "space_group": "P4/mmm", "cell": {"a": 2.887, "c": 8.42}, "sites": [["Ti", "1a", 0, 0, 0], ["V", "1b", 0, 0, 0.5], ["In", "2h", 0.5, 0.5, 0.2601]]}}, "run_times": {"relaxation_and_ground_state": ["The learned potential PET-OMat, first guess at the structure, which DFT may not use (4 atoms): 8 s on 4 vCPUs (AMD EPYC).", "r²SCAN single point, 16 runs: from 5 s (4 atoms, 384 k-points, light settings) to 25 s (16 atoms, 128 k-points, spin-polarised, light settings) on 4 vCPUs (AMD EPYC), summing to 3.5 min.", "r²SCAN relaxation (4 atoms, 486 k-points, spin-polarised, 8 steps): 2.3 min on 4 vCPUs (AMD EPYC).", "r²SCAN relaxation, 3 runs (spin-polarised): from 9 s (8 atoms, 216 k-points, 5 steps) to 33 s (8 atoms, 264 k-points, 6 steps) on 16 vCPUs (AMD EPYC), summing to 71 s.", "r²SCAN single point with band energies (8 atoms, 576 k-points, bands at 158 k-points, spin-polarised): 15 s on 16 vCPUs (AMD EPYC).", "Together these used 47 vCPU-minutes."]}}